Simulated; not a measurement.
{"formula": "Sr2PdZn7", "space_group": "P-4m2", "property": "relaxed structure and formation energy", "method": {"name": "r²SCAN", "program": "dft", "known_error": "On alloys and other crystals with few anions or none in our tests, it missed measured formation enthalpies by 0.05 eV per atom and volumes by 1.5% on average. Its competing phases and elements may have used any of our builds. Put on one zero, their energies agreed within 0.13 meV per atom in nine of ten, but about one magnetic run in fifty ended in another state."}, "notes": ["The hull is built from a list of measured and predicted phases of these elements, in the same method. Most of those were relaxed by a learned potential and then loosely by DFT, which in a few left the potential's cell as it was.", "In our tests the cohesive energies of 22 transition metals missed by 0.4 eV per atom on average, and a compound carries its elements' errors in proportion.", "The states at the Fermi level are averaged over about 0.1 eV.", "A label such as Zn1 counts that element's sites, in the structure's order.", "The formation energy is relative to fcc Sr (ferromagnetic in r²SCAN, unlike the real metal; the moments lower that metal by about 8 meV per Sr atom), fcc Pd (ferromagnetic in r²SCAN, unlike the real metal; the moments lower that metal by about 10 meV per Pd atom) and hcp Zn.", "Our list of phases has no other structure of this formula, so none was compared."], "structure": {"cell": {"a": 4.351, "c": 10.531}, "sites": [["Sr", "2g", 0, 0.5, 0.2467], ["Pd", "1a", 0, 0, 0], ["Zn", "1b", 0.5, 0.5, 0], ["Zn", "1c", 0.5, 0.5, 0.5], ["Zn", "1d", 0, 0, 0.5], ["Zn", "2g", 0, 0.5, 0.6273], ["Zn", "2g", 0, 0.5, 0.8737]], "relaxed_in": "r²SCAN", "before_relaxation": {"source": "a calculated one from the Alexandria database", "space_group": "P-4m2", "cell": {"a": 4.218, "c": 11.538}, "sites": [["Sr", "2g", 0, 0.5, 0.2472], ["Pd", "1a", 0, 0, 0], ["Zn", "1b", 0.5, 0.5, 0], ["Zn", "1c", 0.5, 0.5, 0.5], ["Zn", "1d", 0, 0, 0.5], ["Zn", "2g", 0, 0.5, 0.6375], ["Zn", "2g", 0, 0.5, 0.8666]]}}, "values": {"formation_energy_eV_per_atom": -0.312, "energy_above_hull_meV_per_atom": 40, "cohesive_energy_eV_per_atom": 2.11, "band_gap_eV": 0.0, "states_at_fermi_level_per_eV_per_atom": 0.48, "unenhanced_sommerfeld_coefficient_mJ_per_K2_per_mol_of_atoms": 1.14, "density_g_per_cm3": 6.16, "volume_Å3_per_atom": 19.94, "magnetic_order": "none", "dimensions_of_bonding": 3, "is_polar": false, "nearest_neighbours_Å": {"Pd–Zn": 2.55, "Zn–Zn": 2.55, "Sr–Zn": 3.33}, "neighbours": {"Sr": "14 Zn at 3.33 to 3.44 Å and 2 Pd at 3.39 Å", "Pd": "8 Zn (4 at 2.55 and 4 at 3.08 Å) and 4 Sr at 3.39 Å [distorted cuboctahedron]", "Zn1": "4 Zn at 2.55 Å, 4 Pd at 3.08 Å and 4 Sr at 3.39 Å [distorted cuboctahedron]", "Zn2 and Zn3": "8 Zn (4 at 2.56 and 4 at 3.08 Å) and 4 Sr at 3.44 Å [distorted cuboctahedron]", "Zn4": "5 Zn (4 at 2.56 and 1 at 2.60 Å) and 4 Sr at 3.35 Å", "Zn5": "2 Pd at 2.55 Å, 3 Zn (2 at 2.55 and 1 at 2.60 Å) and 4 Sr at 3.33 Å"}, "lowest_mixture_of_other_formulas": [{"formula": "SrZn5", "space_group": "Pnma", "share_of_atoms": 0.7, "formation_energy_eV_per_atom": -0.26, "structure_is_from": "the Materials Project"}, {"formula": "SrPdZn", "space_group": "P6_3/mmc", "share_of_atoms": 0.2, "formation_energy_eV_per_atom": -0.573, "structure_is_from": "Alexandria"}, {"formula": "SrPd2Zn3", "space_group": "P6/mmm", "share_of_atoms": 0.1, "formation_energy_eV_per_atom": -0.558, "structure_is_from": "OQMD"}], "energy_above_that_mixture_meV_per_atom": 40}, "notes_on_the_results": {"notes": ["DFT reaches this structure both by itself and after a learned potential has taken the relaxation's first steps. No distortion of lower symmetry was looked for, except any that an order of spins or orbitals brings, so the crystal may be unstable against one.", "No lower state came from starting with parallel spins. The first, coarse run had moments, which died in the relaxation."]}, "run_times": {"relaxation_and_ground_state": ["The learned potential PET-MAD, first guess at the structure, which DFT may not use (10 atoms): 13 s on 4 vCPUs (AMD EPYC).", "r²SCAN single point, 6 runs (10 atoms): from 12 s (192 k-points, light settings) to 27 s (432 k-points) on 4 vCPUs (AMD EPYC), summing to 2.0 min.", "r²SCAN relaxation (10 atoms, 196 k-points, spin-polarised, 6 steps): 17 s on 16 vCPUs (AMD EPYC).", "r²SCAN relaxation, 2 runs (10 atoms): 16 s (72 k-points, 4 steps) and 26 s (100 k-points, 7 steps) on 4 vCPUs (AMD EPYC).", "r²SCAN single point with band energies (10 atoms, 256 k-points, bands at 115 k-points): 15 s on 16 vCPUs (AMD EPYC).", "Together these used 20 vCPU-minutes."]}}